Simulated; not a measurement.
{"formula": "K5PuO6", "space_group": "C2/m", "property": "electric field gradients and quadrupole couplings", "method": {"name": "r²SCAN+U (U = 1 eV on Pu)", "program": "dft", "known_error": "In our tests on 74 crystals, none a known magnet or with a U, 83 quadrupole couplings lay typically 10% from the measured ones, but small ones can be far off, and in four salts with nearly degenerate d orbitals Fe's Mössbauer splittings were mostly 1.6 to 3 times too large."}, "notes": ["The gradients are for atoms at rest. Vzz is the tensor's principal value of largest size. A coupling is the size of eQVzz/h, for the isotope's tabulated quadrupole moment Q (Stone, IAEA, INDC(NDS)-0833, 2021). A site's number counts its element's sites in the structure's order.", "Spin–orbit coupling is left out, which can move the gradients at and beside Pu. In our tests it moved some heavy elements' by next to nothing, and Bi's in Bi₂Se₃ by over half.", "The gradients are those of the magnetic state, whose order, uneven filling of the orbitals or slight distortion can give a site a gradient or an asymmetry that the structure's symmetry forbids. Where it makes a site's atoms differ, the largest is given. An NQR line leaves out the hyperfine field of that order, which would split it.", "The remaining notes are on the crystal's structure and ground state.", "With spin–orbit coupling a gap in r²SCAN+U is usually too narrow, so it needn't be nearer the real one than the gap without.", "r²SCAN+U can choose the wrong magnetic order, or give one to a crystal that really has none."], "caution": "Some of these results are doubtful; see the notes after them.", "structure": {"cell": {"a": 6.495, "b": 11.094, "c": 6.332, "beta": 110.59}, "sites": [["K", "2a", 0, 0, 0], ["K", "4g", 0, 0.3297, 0], ["K", "4h", 0, 0.1659, 0.5], ["Pu", "2d", 0, 0.5, 0.5], ["O", "4i", 0.3138, 0, 0.6943], ["O", "8j", 0.1948, 0.371, 0.7009]], "relaxed_in": "r²SCAN+U (U = 1 eV on Pu)", "starting_structure": "a calculated one from the Alexandria database"}, "values": {"sites": {"K1": {"Vzz_1e21_V_per_m2": -6.66, "asymmetry": 0.61, "Vzz_axis": "at 33° to its shortest bond (to O)", "isotope": "39K", "quadrupole_coupling_size_MHz": 9.71, "highest_NQR_line_MHz": 5.15}, "K2": {"Vzz_1e21_V_per_m2": -3.52, "asymmetry": 0.42, "Vzz_axis": "at 21° to its shortest bond (to O)", "isotope": "39K", "quadrupole_coupling_size_MHz": 5.14, "highest_NQR_line_MHz": 2.64}, "K3": {"Vzz_1e21_V_per_m2": 3.85, "asymmetry": 0.03, "Vzz_axis": "at 65° to its shortest bond (to O)", "isotope": "39K", "quadrupole_coupling_size_MHz": 5.61, "highest_NQR_line_MHz": 2.8}, "Pu": {"Vzz_1e21_V_per_m2": null}, "O1": {"Vzz_1e21_V_per_m2": 5.69, "asymmetry": 0.07, "isotope": "17O", "quadrupole_coupling_size_MHz": 3.52, "highest_NQR_line_MHz": 1.06}, "O2": {"Vzz_1e21_V_per_m2": 5.61, "asymmetry": 0.04, "isotope": "17O", "quadrupole_coupling_size_MHz": 3.47, "highest_NQR_line_MHz": 1.04}}}, "ground_state": {"method": "r²SCAN+U", "program": "dft", "energy_above_hull_meV_per_atom": 0, "magnetic_order": "ferromagnetic", "kind_of_order_is_decided_in_this_method": false}, "notes_on_the_results": {"notes": ["In 10²¹ V/m², Vzz comes out as +7.51 (asymmetry 0.86) at Pu. That isn't given as a value, since the f shell may be partly filled, and this calculation can't be relied on for which of its orbitals are filled.", "Where the asymmetry is near 1, Vzz's sign and axis say little.", "The remaining notes are on the crystal's structure and ground state.", "The ground state's moments on plutonium are the spins alone, without the orbital moments that spin–orbit coupling brings. The real moments on plutonium, and their order, may be quite different, or they may vanish.", "The magnetic order is undecided, since the lowest states are too close to rank with confidence.", "The electrons with a U may settle in several states, and this is the lowest that a search found in this cell."]}, "run_times": {"this_property": ["r²SCAN+U single point with electric field gradients (12 atoms, 192 k-points, spin-polarised): 22 s on 16 vCPUs (Intel Xeon)."]}}